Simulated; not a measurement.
{"formula": "La4NiGe", "space_group": "C2/c", "property": "electric field gradients and quadrupole couplings", "method": {"name": "r²SCAN", "program": "our DFT code", "known_error": "In our tests on 74 crystals, 83 quadrupole couplings of various elements lay typically 10% from the measured ones, and within 25% four times in five, though small ones can be far off."}, "notes": ["The gradients are for atoms at rest. Vzz is the tensor's principal value of largest size. A coupling is the size of eQVzz/h, for the isotope's tabulated quadrupole moment Q (Stone, IAEA, INDC(NDS)-0833, 2021). A site's number counts its element's sites in the structure's order.", "The gradient at Ni is less sure than the known error says. In our repeats of gradients over 0.3 × 10²¹ V/m² that passed our other checks, our DFT code's and VASP's sizes differed by over a quarter at 17 of 48 sites of Ni and 12 of 44 of Ir, against 4% of all others."], "caution": "Some of these results are doubtful; see the notes after them.", "values": {"sites": {"La1": {"Vzz_1e21_V_per_m2": -10.0, "asymmetry": 0.33, "Vzz_axis": "at 42° to its shortest bond (to Ge)", "isotope": "139La", "quadrupole_coupling_size_MHz": 50.0, "highest_NQR_line_MHz": 10.6}, "La2": {"Vzz_1e21_V_per_m2": 8.35, "asymmetry": 0.51, "Vzz_axis": "at 83° to its shortest bond (to Ni)", "isotope": "139La", "quadrupole_coupling_size_MHz": 41.6, "highest_NQR_line_MHz": 8.67}, "Ni": {"Vzz_1e21_V_per_m2": 10.4, "asymmetry": 0.65, "isotope": "61Ni", "quadrupole_coupling_size_MHz": 40.6, "highest_NQR_line_MHz": 21.7}, "Ge": {"Vzz_1e21_V_per_m2": 6.28, "asymmetry": 0.19, "isotope": "73Ge", "quadrupole_coupling_size_MHz": 29.8, "highest_NQR_line_MHz": 4.95}}}, "structure": {"cell": {"a": 9.06, "b": 14.29, "c": 6.572, "beta": 123.14}, "sites": [["La", "8f", 0.1212, 0.1936, 0.0824], ["La", "8f", 0.2294, 0.4397, 0.3128], ["Ni", "4e", 0, 0.0112, 0.25], ["Ge", "4e", 0, 0.6211, 0.25]], "relaxed_in": "r²SCAN", "starting_structure": "a calculated one from the Alexandria database"}, "ground_state": {"method": "r²SCAN", "program": "our DFT code", "energy_above_hull_meV_per_atom": 72, "magnetic_order": "none"}, "notes_on_the_results": {"notes": ["At Ni and Ge, a coarser mesh of k-points may change the gradient by up to a quarter, or by 0.04 × 10²¹ V/m² where it is small."]}, "run_times": {"this_property": ["Our DFT code, r²SCAN single point with electric field gradients, 2 runs (12 atoms): 17 s (240 k-points) and 39 s (504 k-points) on 16 vCPUs (AMD EPYC)."]}}